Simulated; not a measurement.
{"formula": "SrNb4O6", "space_group": "P4/mmm", "property": "thermal expansion", "method": {"name": "the quasi-harmonic approximation to first order (Grüneisen's relation), by finite displacements in r²SCAN", "program": "The DFT code for the forces and stresses, with our own scripts for the phonons and their sums", "known_error": "In our test of r²SCAN on 24 metals, mostly elements, which left out unsettled results, the mean coefficient near 300 K was typically 10% from the measured one, and nine in ten were within 27%."}, "caution": "Some of these results are doubtful; see the notes after them.", "structure": {"cell": {"a": 4.172, "c": 16.238}, "sites": [["Sr", "2g", 0, 0, 0.125], ["Nb", "1c", 0.5, 0.5, 0], ["Nb", "1d", 0.5, 0.5, 0.5], ["Nb", "2h", 0.5, 0.5, 0.2485], ["Nb", "4i", 0, 0.5, 0.3685], ["O", "2e", 0, 0.5, 0.5], ["O", "2f", 0, 0.5, 0], ["O", "2g", 0, 0, 0.3738], ["O", "2h", 0.5, 0.5, 0.119], ["O", "4i", 0, 0.5, 0.2378]], "relaxed_in": "r²SCAN", "starting_structure": "a calculated one from the Materials Project"}, "values": {"mean_linear_expansion_at_300_K_1e-6_per_K": null}, "ground_state": {"method": "r²SCAN", "program": "dft", "energy_above_hull_meV_per_atom": 12, "magnetic_order": "none"}, "notes_on_the_results": {"notes": ["The expansion isn't settled, since its modes vary too much over the zone: a set of wavevectors and a finer one give mean linear coefficients of 7.0 and 3.9 × 10⁻⁶/K, and differ by up to 26.7 along an axis. Also, at the wavevectors that were sampled some modes change so steeply with strain that by 300 K the terms which this first-order theory leaves out are large. The mode most at fault lies at 8 cm⁻¹, with 100% of its kinetic energy on O, and has a Grüneisen parameter of −196.6. Taken at face value it gives a mean linear coefficient of 3.9 × 10⁻⁶/K. The numbers that follow may be far off, and aren't counted as results. The phonons are frozen waves at 3 special wavevectors, in supercells of up to 44 atoms, with the crystal pulled and pushed by up to 0.8%. As a check, a set that samples the zone more coarsely (one special wavevector, in a supercell of 44 atoms) gives a mean coefficient of 7.0 × 10⁻⁶/K and a mean Grüneisen parameter of 1.61, both at 300 K. Along an axis the two sets' coefficients differ by up to 26.7 × 10⁻⁶/K. Both sets were chosen by the learned potential PET-OMat, which gives 8.0 × 10⁻⁶/K for the mean coefficient at 300 K, on a structure that the potential relaxed and DFT didn't.", "At 300 K the mean linear coefficient is 3.9 × 10⁻⁶/K: −11.5 across c and 34.9 along c. The mean coefficient is 2.8 at 200 K, 4.5 at 400 K and 4.9 at 500 K. By 700 K its length along an axis has changed by over 1.7%, beyond which this first-order theory isn't trusted. At face value, and if the crystal stays solid, it gives 5.2 at 700 K, 5.4 at 1000 K, 5.5 at 1300 K and an average of 5.0 from 300 to 1000 K, which isn't counted as a result. The modes and the stiffness are kept as at 0 K, so above 300 K a real crystal's coefficient usually rises further than these do. At 100 K these wavevectors give 0.7, which may be far off, since they stand poorly for the lowest modes.", "At 300 K the coefficient is the mean Grüneisen parameter, 0.91, times the heat capacity, 2.62 J/(K cm³), over three times the bulk modulus, 201.5 GPa by Reuss's bound, all at the volume that zero-point motion gives at 0 K. The first two multiply to the thermal pressure coefficient, by which the pressure rises at fixed volume: 2.38 MPa/K. The full quasi-harmonic approximation, which lets the crystal soften as it swells, runs away by 300 K. Here the full approximation takes each frequency as a straight line in the strain. In our test on seven cubic crystals, a fifth to a third of its rise over the first-order value came from that simplification.", "The lowest third of the modes, at 124 cm⁻¹ on average and with 57% of their kinetic energy on Nb, have a Grüneisen parameter of 0.42, and add 0.7 × 10⁻⁶/K to the mean coefficient. For the middle third (278 cm⁻¹, 54% on O) those are 0.88 and 1.3, and for the highest (530 cm⁻¹, 93% on O) 1.76 and 1.9. In the coarser set of wavevectors the parameters differ from these by up to 1.76, and the frequencies by up to 7%.", "Modes with a negative Grüneisen parameter, which stiffen as the crystal swells, take 3.6 × 10⁻⁶/K from the mean coefficient, which is 48% of what the rest adds. In the coarser set that share is 1%. They lie at 16 cm⁻¹ on average, with 98% of their kinetic energy on O.", "If the cell were held, the thermal pressure would grow by −2.95 across c and 10.45 along c, in MPa/K. The compliances that turn that into strain, at the volume of 0 K, are S₁₁ + S₁₂ = 2.03, S₁₃ = −0.53 and S₃₃ = 3.04 per TPa.", "Zero-point motion changes the static crystal's volume by +0.55%, and warming to 300 K by a further +0.12%, which makes 12.93 Å³ per atom. That takes the bulk modulus from the static crystal's 205.7 GPa to 198.9. The heat capacity at 300 K is 20.3 J/(K·mol of atoms) at constant volume, and 20.4 at constant pressure. Of each, 0.2 is the electrons'.", "The calculated modes' frequencies follow, in cm⁻¹ at the volume of 0 K, with each one's Grüneisen parameter under an even pressure in brackets. At Z, which stands for 25.0% of the zone: 2 × 31 (2.13), 2 × 38 (5.47), 67 (2.45), 2 × 67 (6.60), 2 × 69 (7.28), 72 (3.61), 2 × 87 (2.34), 118 (2.90), 121 (3.32), 2 × 146 (1.01), 2 × 150 (1.87), 2 × 172 (2.15), 173 (1.86), 2 × 182 (2.04), 2 × 185 (1.03), 189 (2.50), 191 (0.88), 216 (1.28), 2 × 222 (1.92), 255 (1.63), 270 (1.72), 2 × 271 (0.35), 274 (0.67), 2 × 299 (1.43), 299 (−0.33), 301 (−0.45), 2 × 310 (0.28), 2 × 311 (0.51), 2 × 317 (−0.09), 405 (0.53), 442 (1.08), 448 (0.90), 2 × 471 (2.20), 479 (1.18), 498 (0.98), 2 × 510 (2.51), 2 × 519 (2.32), 2 × 519 (2.31), 2 × 531 (2.26), 2 × 532 (2.25), 537 (1.71), 545 (1.53), 637 (2.65), 711 (2.43). At R, which stands for 50.0% of the zone: 53 (−1.02), 69 (6.53), 70 (5.74), 81 (2.90), 82 (5.46), 86 (4.57), 114 (2.19), 115 (1.16), 131 (3.23), 133 (0.42), 135 (1.26), 139 (0.63), 145 (1.05), 152 (1.23), 154 (0.58), 155 (2.24), 165 (0.74), 169 (0.76), 184 (2.61), 195 (1.66), 200 (1.77), 203 (1.84), 203 (1.71), 214 (1.38), 235 (1.80), 241 (0.77), 245 (1.65), 250 (1.16), 258 (1.36), 261 (1.45), 264 (1.67), 271 (1.76), 273 (1.60), 274 (0.52), 285 (0.45), 287 (−0.12), 292 (0.19), 292 (0.20), 313 (0.26), 314 (−0.21), 328 (0.42), 336 (0.15), 357 (0.12), 370 (0.45), 375 (0.78), 403 (0.40), 445 (2.70), 454 (1.59), 470 (0.91), 473 (2.70), 489 (0.97), 490 (0.82), 509 (2.53), 2 × 518 (2.37), 526 (2.31), 528 (2.31), 535 (1.73), 539 (1.74), 550 (1.97), 557 (1.87), 601 (1.93), 624 (2.80), 630 (1.68), 639 (1.66), 717 (2.41). At A, which stands for 25.0% of the zone: 9 (−166), 2 × 51 (−4.58), 2 × 70 (5.66), 78 (5.75), 91 (5.33), 2 × 93 (3.10), 2 × 143 (0.79), 161 (2.77), 164 (2.37), 2 × 167 (1.91), 175 (0.76), 190 (0.87), 192 (1.15), 193 (1.98), 201 (−0.09), 2 × 203 (1.45), 204 (0.14), 204 (0.73), 231 (1.09), 2 × 265 (1.61), 265 (−0.65), 2 × 265 (1.65), 2 × 274 (1.55), 276 (1.45), 281 (−0.72), 302 (0.36), 316 (1.58), 321 (1.79), 321 (1.00), 2 × 321 (0.38), 2 × 371 (0.51), 373 (0.47), 374 (0.33), 394 (0.62), 395 (0.21), 2 × 468 (1.06), 2 × 475 (0.88), 2 × 527 (1.83), 538 (2.47), 542 (2.76), 547 (2.05), 550 (2.04), 579 (2.03), 588 (2.49), 618 (1.67), 2 × 618 (1.73), 2 × 626 (1.71), 634 (2.20), 647 (1.81), 737 (2.28).", "In DFT the crystal has no imaginary mode at the wavevectors that were calculated for these numbers, near the volume that zero-point motion gives it. The electrons are smeared by 0.25 eV, which can hide an instability that comes from states near the Fermi level. The crystal is stable throughout the zone in the learned potential PET-OMat, on a structure that the potential relaxed and DFT didn't. But in the learned potentials PET-OMAD and PET-MAD, which relax the structure in place of DFT, the crystal has imaginary modes of 35i and 142i cm⁻¹ at rest or under a slight strain. None of the distortions that DFT tried, which a separate search in learned potentials chose and which were frozen in with nothing relaxed, lowers its energy by as much as 0.3 meV per atom. If it has a very soft mode after all, so few wavevectors miss what that adds. In a metal the axes are much less sure than their mean. Left out are defects, melting and other changes of phase, and any anharmonicity beyond the modes' shift with strain.", "In its harmonic spectrum, by frozen waves, a mode at Γ or on the zone's boundary is too soft, beside the calculation's noise, to be sure of its frequency or that it's real.", "The remaining notes are on the crystal's structure and ground state.", "Another structure of this formula, in space group P4/mmm too but with its atoms arranged differently, lies 7 meV per atom below the crystal."]}, "run_times": {"this_property": ["The learned potential PET-OMAD, relaxation, and quasi-harmonic phonons in supercells (22-atom unit cell): 5.7 min on 4 vCPUs (AMD EPYC).", "The learned potential PET-MAD, relaxation, and quasi-harmonic phonons in supercells (22-atom unit cell): 10 min on 4 vCPUs (AMD EPYC).", "The learned potential PET-OMat, relaxation, and quasi-harmonic phonons in supercells (22-atom unit cell): 5.8 min on 4 vCPUs (AMD EPYC).", "The learned potential PET-MAD, search for soft phonons and shears in small supercells, with nothing relaxed (22-atom unit cell, 6 irreducible q-points): 2.6 min on 4 vCPUs (AMD EPYC).", "The learned potential PET-OMat, search for soft phonons and shears in small supercells, with nothing relaxed (22-atom unit cell, 6 irreducible q-points): 85 s on 4 vCPUs (AMD EPYC).", "r²SCAN single point, 111 runs: from 14 s (44 atoms, 100 k-points) to 1.7 min (44 atoms, 56 k-points) on 16 vCPUs (Intel Xeon), summing to 1.8 h.", "r²SCAN single point, 22 runs (22 atoms, 243 k-points): 26 to 51 s each on 4 vCPUs (Intel Xeon), summing to 16 min.", "Together these used 31 vCPU-hours."]}}